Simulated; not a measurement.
{"formula": "Co2Ga2Sn", "space_group": "P-3m1", "property": "surface energy and work function", "of": {"face": "(1 0 -1 0)", "termination": "half a plane of Sn, with CoGa at 1.22 Å beneath it as cut"}, "method": {"name": "r²SCAN on a slab", "program": "dft", "known_error": "In our r²SCAN tests on four faces of Fe and Ni, work functions were 0.25 to 1.0 eV too low, and Fe's mean surface energy matched measurement; other magnets' are untested."}, "notes": ["The slab was started in the crystal's magnetic order, and no other was tried at the face.", "The surface stress is rough: in our test on one face of a metal, it went from 0.8 to 1.9 N/m with the mesh and the thickness.", "The moments are sizes, for each element's outermost atoms, however deep those lie. Each is within a sphere whose radius is about 0.4 of its atom's shortest bond, so a change in that bond at the face changes the value by that alone.", "The cut leaves half of one plane on each side, and a face that ends in a whole plane can have very different values.", "The slab is bare and stoichiometric. A learned potential (PET-OMat) chose its cut and starting positions, from which r²SCAN relaxed it. A reconstruction may have been missed, and no other thickness was tried.", "The values leave out spin–orbit coupling.", "The remaining notes are on the crystal's structure and ground state.", "r²SCAN puts the magnetic metals Cr, Fe and Co too low in energy beside many of their compounds, so one that has been made can seem unstable, most of all where that element is among its competing phases. r²SCAN puts grey tin, the reference for Sn, about 0.1 eV per atom too far below white tin, the metal (against the real difference in Mehl et al., arXiv:2010.07168). So a metal's formation energy can be about 0.1 eV too high for each Sn atom, as our fit to measured intermetallics also finds, with a wide scatter. That changes its energy above the hull only where elemental Sn is a competing phase.", "r²SCAN can give a metal moments that are too large, or that the real one lacks, and can choose the wrong order."], "caution": "The crystal's structure or ground state is in some doubt; see the notes after the results.", "structure": {"cell": {"a": 4.2, "c": 4.875}, "sites": [["Co", "2d", "1/3", "2/3", 0.143], ["Ga", "2d", "1/3", "2/3", 0.6332], ["Sn", "1a", 0, 0, 0]], "relaxed_in": "r²SCAN", "starting_structure": "a guess, made by putting other elements into a known structure and scaling its cell", "slab": {"atoms": 40, "thickness_A": 14.6, "surface_cell": {"a": 4.87, "b": 8.38, "gamma": 90.0}}}, "values": {"surface_energy_J_per_m2": 1.15, "work_function_eV": 4.44, "tensile_surface_stress_averaged_over_directions_N_per_m": 1.7, "outer_atoms_move_out_from_slab_middle_A": {"Sn": 0.1}, "moment_within_spheres_of_topmost_atoms_μB": {"Co": 1.44}, "their_moment_within_spheres_in_the_crystal_μB": {"Co": 0.64}}, "ground_state": {"method": "r²SCAN", "program": "dft", "energy_above_hull_meV_per_atom": 126, "magnetic_order": "antiferromagnetic"}, "notes_on_the_results": {"notes": ["The cut breaks 14.7 Co–Sn (2.52 Å), 14.7 Ga–Sn (3.01 to 3.02 Å), 9.8 Co–Ga (2.67 Å), 4.9 Co–Co (2.82 Å) and 4.9 Ga–Ga (2.73 Å) bonds per nm², for the two new faces together.", "Another cut of this face gives 1.14 J/m², as the mean of its two sides.", "The remaining notes are on the crystal's structure and ground state.", "In its magnetic order, a distortion strains the crystal by up to 0.4% and shifts atoms by up to 0.01 Å, which is averaged out in the structure that is given."]}, "run_times": {"this_property": ["The learned potential PET-OMat, first guess at the structure, which DFT may not use (10 atoms): 8 s on 4 vCPUs (AMD EPYC).", "The learned potential PET-OMat, screening and relaxations of candidate slabs, 3 runs (at most 96 atoms): from 53 s (1 face) to 3.7 min (12 faces) on 16 vCPUs (AMD EPYC), summing to 5.7 min.", "r²SCAN relaxation in a fixed cell, 4 runs (spin-polarised, cell with vacuum): from 80 s (30 atoms, 45 k-points, 5 steps) to 5.8 min (40 atoms, 40 k-points, 7 steps) on 16 vCPUs (Intel Xeon), summing to 13 min.", "r²SCAN single point, 8 runs (spin-polarised): from 43 s (10 atoms, 1,404 k-points) to 5.3 min (40 atoms, 84 k-points, cell with vacuum) on 16 vCPUs, summing to 18 min.", "Together these used 9.9 vCPU-hours.", "These runs were for 4 cuts of its faces together."]}}